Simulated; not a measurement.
{"step": "CH2CHCHCO* → CHCHCHCO* + H*", "face": "Rh(111)", "about": "Part of a network of reactions for the thermal atomic layer deposition of Rh on itself. The slab was cut from the crystal at rev-vdW-DF2's lattice (a = 3.811 Å), and is 6.6 Å thick, with its lowest 50% of atoms held. In rev-vdW-DF2's tests of this slab with Cl, CO and an adatom, a finer k-mesh than the energies' moved an energy of adsorption by up to 0.01 eV (0.6%), a wider cell (where the site was the same) by 0.04 eV (2.1%), and more held layers by 0.06 eV (3.0%), where the percentages are of those energies' mean size. The clean slab has no moment in rev-vdW-DF2, but r²SCAN+rVV10 has a magnetic state that is 3 meV an atom lower, which isn't used.", "method": "Plane-wave PAW DFT in our DFT code. rev-vdW-DF2 made the structures and vibrations, from starts that learned potentials proposed, and r²SCAN+rVV10, optB88-vdW and RPBE are single points on those structures. optB88-vdW is close kin to rev-vdW-DF2, so their agreement shows little, and RPBE has no dispersion, so it binds large fragments too weakly. A star marks what is adsorbed. Each fragment is alone in its cell on a clean face, where a film that grows is crowded and rough. Energies are electronic, with no zero-point energy unless they say so. The slab is Rh64, with its lowest 32 atoms held, in a cell of 1.01 nm² by 22.5 Å, with a dipole correction. Its k-mesh is 2×2 shifted for structures and 3×3 shifted for energies, which are extrapolated from a Gaussian smearing of 0.2 eV. Each energy had a search for lower electronic states. rev-vdW-DF2's also tested for a magnet, and the other methods have spin only where it found one. Wavenumbers are with the slab held still, so by the reduced mass the stretch of a bond to one of its atoms is too low, by up to about half where that atom is much the lighter. Reactants and products are each at their lowest found, and apart, from runs that aren't among those timed here. Free molecules and solids were relaxed in rev-vdW-DF2 too, in cells and meshes of their own, and each method has one cutoff for them and the slab. Atoms count as bonded within 1.22 times the sum of their covalent radii plus 0.1 Å, and hollows of different stacking aren't told apart.", "search": "The learned potential PET-MAD began 18 scans and 40 guesses with the bonds half made, and refined the lowest, which it also tried at 24 other places. Another learned potential climbed from 32 copies of the lowest tops. DFT tried 3 of the lowest paths, and a lower one may exist. Moves between sites and conformers are taken to be faster than the step. One calculator jumped between all these structures, which is the likely cause of any warning on its trajectory's energy.", "known_errors": ["Against 15 barriers of small molecules on Ru, Rh, Ir and NiAl, derived from measurements (three are those of functionals that match molecular beams, one of them RPBE), the mean absolute error was 0.41 eV (46% of the mean size) in rev-vdW-DF2, 0.50 (55%) in r²SCAN+rVV10, 0.35 (39%) in optB88-vdW and 0.16 (18%) in RPBE. On average rev-vdW-DF2 put the 7 from the gas 0.56 eV (77%) too low, the 5 splittings on the surface 0.29 eV (31%) too low and the 3 recombinations 0.28 eV (22%) too high. In rev-vdW-DF2, 29 differences between them of over 0.2 eV (0.87 on average) were 58% off, and 86% had the right sign. So rev-vdW-DF2 missed our pass mark (0.2 eV and 25%, with differences under 50% off and 85% right in sign). RPBE met it. Trends between faces are barely tested. No measured case had a halogen, a precursor or a large ligand, or was on Mo or a silicide.", "A random 162 steps were searched again on PET-MAD alone, about three times as hard and from another seed. In rev-vdW-DF2 its top was over 0.1 eV lower (about 14% of a typical barrier) in 24, and that much higher in 11. Only 10 of the lower ones were converged saddles that lead to the products, and those were at most 0.5 eV lower.", "As a test of the program alone, VASP made r²SCAN+rVV10 single points on the same structures for 1099 steps of smaller fragments without spin. Its barriers differed from our DFT code's by a mean 0.004 eV (0.6% of their mean size), and by at most 0.03."], "outcome": "The top is a saddle that was converged on DFT's forces, with a negative curvature along its mode. DFT relaxations from its two sides gave the structures before and after it. Those could stop at 0.05 eV/Å, so either may be a shelf and no true minimum.", "top_above_the_reactants_eV": {"rev-vdW-DF2": 0.57, "r²SCAN+rVV10": 0.54, "optB88-vdW": 0.69, "RPBE": 0.71, "range": "0.17 eV, 27% of their mean size (0.15 eV without RPBE)"}, "top_above_the_free_molecule_eV": {"rev-vdW-DF2": -2.43, "r²SCAN+rVV10": -2.93, "optB88-vdW": -2.18, "RPBE": -0.73, "range": "2.20 eV, 106% of their mean size (0.75 eV without RPBE)", "signs": "agree"}, "reaction_energy_eV": {"rev-vdW-DF2": 0.03, "r²SCAN+rVV10": -0.05, "optB88-vdW": 0.18, "RPBE": 0.17, "range": "0.23 eV, 214% of their mean size (0.23 eV without RPBE)", "signs": "differ"}, "rates": {"about": "By transition-state theory, at kT/h over the highest in free energy of the top and the two sides, with no tunnelling, diffusion or count of equivalent paths. Where two fragments meet, a constant is per site, and is to be multiplied by both coverages. The adsorbate's atoms vibrate harmonically on a rigid slab, with imaginary modes and those under 50 cm⁻¹ raised to that, which understates the entropy of what is loosely bound.", "°C": [200, 300, 400], "forward": {"rev-vdW-DF2_zero_point_change_to_the_top_eV": -0.18, "rev-vdW-DF2_prefactor_over_the_top_at_300_°C_per_s": "4.3e+12", "log10_rate_constant_per_s": {"rev-vdW-DF2": [8.3, 9.1, 9.7], "r²SCAN+rVV10": [8.6, 9.4, 9.9], "optB88-vdW": [7.1, 8.1, 8.8], "RPBE": [6.9, 7.9, 8.7], "range": [1.7, 1.5, 1.2], "range_without_RPBE": [1.5, 1.3, 1.1]}}, "backward": {"rev-vdW-DF2_zero_point_change_to_the_top_eV": 0.01, "rev-vdW-DF2_prefactor_over_the_top_at_300_°C_per_s": "8.6e+12", "log10_rate_constant_per_s": {"rev-vdW-DF2": [6.9, 8.0, 8.8], "r²SCAN+rVV10": [6.5, 7.6, 8.5], "optB88-vdW": [7.3, 8.3, 9.1], "RPBE": [6.9, 8.0, 8.8], "range": [0.8, 0.7, 0.6], "range_without_RPBE": [0.8, 0.7, 0.6]}}, "from_the_gas": {"about": "Of an ideal gas that is trapped at every collision, and then either leaves or takes this step, on 15 sites a nm².", "collisions_per_site_and_s_at_10_Pa": [9800.0, 8900.0, 8200.0], "log10_chance_per_collision": {"rev-vdW-DF2": [0.0, 0.0, 0.0], "r²SCAN+rVV10": [0.0, 0.0, 0.0], "optB88-vdW": [0.0, 0.0, 0.0], "RPBE": [0.0, -0.1, -0.5], "range": [0.0, 0.1, 0.5], "range_without_RPBE": [0.0, 0.0, 0.0]}}}, "in_rev-vdW-DF2": {"apart": {"CH2CHCHCO*": "C to 1 Rh (×3); C to 3 Rh; O to 1 Rh", "CHCHCHCO*": "C to 3 Rh (×2); C to 1 Rh (×2); O to 1 Rh", "H*": "H to 3 Rh"}, "along_the_path": {"before": {"eV_against_the_top_on_the_structures_mesh": -0.37, "parting_C1–H3_Å": 1.12, "bonded": "C to 2 Rh; C to 1 Rh (×2); C to 3 Rh; O to 1 Rh"}, "top": {"eV_against_the_top_on_the_structures_mesh": 0.0, "parting_C1–H3_Å": 1.61, "bonded": "C to 3 Rh (×2); H to 1 Rh; C to 1 Rh (×2); O to 1 Rh"}, "after": {"eV_against_the_top_on_the_structures_mesh": -0.49, "parting_C1–H3_Å": 3.01, "bonded": "C to 3 Rh (×2); H to 3 Rh; C to 1 Rh (×2); O to 1 Rh"}}, "at_the_top": {"bonds_to_the_slab_Å": {"C1–Rh(s)": [2.04, 2.19, 2.49], "H3–Rh(s)": [1.62], "C4–Rh(s)": [2.12], "C6–Rh(s)": [2.15], "C8–Rh(s)": [2.03, 2.27, 2.46], "O9–Rh(s)": [2.1]}, "own_bonds_Å": {"C1–H2": 1.11, "C1–C4": 1.44, "C4–H5": 1.1, "C4–C6": 1.48, "C6–H7": 1.1, "C6–C8": 1.44, "C8–O9": 1.28}, "bader_charge_e": -0.59, "bader_charges_e": {"C1": -0.24, "H2": 0.06, "H3": 0.01, "C4": -0.05, "H5": 0.06, "C6": -0.06, "H7": 0.06, "C8": 0.57, "O9": -1.01}, "work_function_eV": {"clean": 5.43, "with_it": 4.96}, "d_band_centre_of_the_bonded_atoms_when_clean_eV": -1.77, "largest_move_of_a_slab_atom_Å": 0.17, "wavenumbers_cm-1": "777i 141 191 248 308 326 400 416 448 483 505 535 604 756 815 893 958 1068 1103 1176 1215 1326 1362 1871 2891 2973 2993", "structure_Å": "C1 0.00 0.00 1.66; H2 0.05 -0.97 2.19; H3 1.52 0.54 1.77; C4 -0.96 0.97 2.10; H5 -1.75 0.64 2.78; C6 -0.61 2.41 2.10; H7 0.16 2.76 2.80; C8 -1.59 3.38 1.66; O9 -1.62 4.60 2.05; Rh(s) -1.45 0.50 0.10; Rh(s) -0.09 -1.86 0.00; Rh(s) 1.31 0.50 0.17; Rh(s) -0.06 2.86 0.07; Rh(s) -2.80 2.86 0.12; Rh(s) -1.45 5.24 0.05"}}, "notes": ["No barrier was sought between the gas and its adsorbed state."], "run_times": ["a search for a fragment's poses with the learned potential PET-MAD (73 atoms): 397 s on 16 vCPUs (AMD EPYC).", "a search for a step's saddles with the learned potential PET-MAD (73 atoms): 787 s on 16 vCPUs (Intel Xeon).", "rev-vdW-DF2 search for a saddle and its ends in our DFT code, with the learned potential PET-MAD choosing the steps (73 atoms): 2,325 s on 16 vCPUs (Intel Xeon).", "rev-vdW-DF2 relaxation of a slab in our DFT code (64 atoms): 27 s on 16 vCPUs (AMD EPYC).", "rev-vdW-DF2 single point on a slab in our DFT code, with a search for lower electronic states, 3 runs (64 to 73 atoms): 21 to 432 s each on 16 vCPUs (AMD EPYC).", "r²SCAN+rVV10 single point on a slab in our DFT code, with a search for lower electronic states, 2 runs (64 to 73 atoms): 103 to 180 s each on 16 vCPUs (AMD EPYC).", "optB88-vdW single point on a slab in our DFT code, with a search for lower electronic states, 2 runs (64 to 73 atoms): 43 to 58 s each on 16 vCPUs (AMD EPYC).", "RPBE single point on a slab in our DFT code, with a search for lower electronic states, 2 runs (64 to 73 atoms): 26 to 40 s each on 16 vCPUs (AMD EPYC).", "searches for saddles and their ends with a learned potential, and not DFT (73 atoms): 19 s on one shared H100.", "rev-vdW-DF2 force constants of an adsorbate by finite differences in our DFT code, 2 runs (73 atoms): 321 to 445 s each on 16 vCPUs (AMD EPYC)."]}